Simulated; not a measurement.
{"formula": "As2Te3", "space_group": "C2/m", "property": "band gap", "method": {"name": "HSE06, without phonons or spin–orbit coupling, but for the values that name the coupling", "program": "dft"}, "notes": ["HSE06's band edges were sought on its k-mesh, at points where the ground state's bands lie at or near their edges, and where its own levels pointed to a narrower gap. So a place that symmetry doesn't fix is usually taken from those bands, and is only rough.", "The change that spin–orbit coupling makes to the gap is from HSE06 made self-consistent with it.", "In our tests on 16 gaps under 4 eV, HSE06 with the coupling was 0.2 eV narrower than measured on average, and it can be 1 eV narrower in an ionic crystal.", "Coordinates of k are in the reciprocal axes of the conventional cell."], "values": {"band_gap_eV": 0.76, "gap_type": "indirect", "valence_top_at": "near k = (1, 0.19, 0)", "conduction_bottom_at": "zone-boundary point k = (1, 0, −0.5)", "least_direct_gap_eV": 0.88, "least_direct_gap_at": "near k = (0.03, 0, 0.31)", "band_gap_with_spin_orbit_eV": 0.58, "least_direct_gap_with_spin_orbit_eV": 0.66}, "measured": ["The measured band gap is 0.43 eV, at an unstated temperature, taken here to be of the form with space group C2/m (quoted by Vaney et al., RSC Advances, 2016).", "A measured gap includes the effects of vibrations and of spin–orbit coupling, which usually narrow it, and an optical one is lower again by the exciton's binding. Where the gap is indirect, a value that isn't said to be direct or indirect may be the lowest direct gap.", "Measured: band gap 1.0 eV (monoclinic, 0 K).", "Measured: band gap 1.0 eV (298 K)."], "structure": {"cell": {"a": 14.626, "b": 4.022, "c": 9.992, "beta": 94.76}, "sites": [["As", "4i", 0.1181, 0, 0.4388], ["As", "4i", 0.2951, 0, 0.8587], ["Te", "4i", 0.1284, 0, 0.9681], ["Te", "4i", 0.2787, 0, 0.336], ["Te", "4i", 0.4649, 0, 0.7119]], "relaxed_in": "r²SCAN+rVV10", "starting_structure": "a measured one from the Crystallography Open Database"}, "ground_state": {"method": "r²SCAN+rVV10", "program": "dft", "energy_above_hull_meV_per_atom": 0, "band_gap_eV": 0.53, "band_gap_with_spin_orbit_eV": 0.39, "magnetic_order": "none"}, "notes_on_the_results": {"on_the_method": {"known_error": "In our tests on 27 semiconductors to which it gave under 1 eV, HSE06 missed the measured gap by 0.2 eV on average."}}, "run_times": {"this_property": ["HSE06 single point with band energies, 2 runs (10 atoms): 35 s (15 k-points, bands at 4 k-points) and 2.9 min (60 k-points, bands at 10 k-points) on 16 vCPUs (AMD EPYC).", "HSE06+SOC single point with band energies (10 atoms, 15 k-points, bands at 4 k-points): 11 min on 16 vCPUs (AMD EPYC).", "Together these used 3.9 vCPU-hours."]}}